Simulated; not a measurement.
{"formula": "KCdSb", "space_group": "Pnma", "property": "Mössbauer parameters", "of": {"nucleus": "121Sb"}, "method": {"name": "r²SCAN+rVV10", "program": "dft", "known_error": "In our tests its isomer shifts missed 16 measured ones by 0.5 mm/s on average, and its quadrupole couplings missed 83 measured ones of various elements, three of them Sb's, by 10% in the median."}, "notes": ["The parameters are for atoms at rest. Velocities are for the γ ray of 37.13 keV. The coupling is eQVzz, for the ground level's tabulated quadrupole moment Q of −543 mb (Stone, IAEA, INDC(NDS)-0833, 2021).", "The isomer shift is against InSb, from the density at the nucleus by a straight line that is fitted to the measured shifts of 16 sites. In our tests that line put InSb itself at +0.47 mm/s, and not at zero. How well it ranks similar crystals hasn't been tested.", "Spin–orbit coupling is left out, which can move the gradients at and beside Sb. In our tests it moved some heavy elements' by next to nothing, and Bi's in Bi₂Se₃ by over half.", "The remaining notes are on the crystal's structure and ground state.", "With spin–orbit coupling a gap in r²SCAN+rVV10 is usually too narrow, so it needn't be nearer the real one than the gap without."], "caution": "The crystal's structure or ground state is in some doubt; see the notes after the results.", "structure": {"cell": {"a": 8.534, "b": 4.982, "c": 8.384}, "sites": [["K", "4c", -0.0016, 0.25, 0.1796], ["Cd", "4c", 0.1574, 0.25, 0.5834], ["Sb", "4c", 0.3065, 0.25, 0.8989]], "relaxed_in": "r²SCAN+rVV10", "starting_structure": "a calculated one from the Alexandria database"}, "values": {"sites": {"Sb": {"isomer_shift_mm_per_s": 0.65, "quadrupole_coupling_mm_per_s": 4.59, "Vzz_1e21_V_per_m2": -10.5, "asymmetry": 0.36, "Vzz_axis": "at 88° to its shortest bond (to Cd)"}}}, "ground_state": {"method": "r²SCAN+rVV10", "program": "dft", "energy_above_hull_meV_per_atom": 0, "magnetic_order": "none"}, "notes_on_the_results": {"notes": ["By Löwdin's projections, Sb's valence shell holds 1.79 s and 4.63 p electrons, of which the p orbital along the axis of Vzz holds 1.60 electrons, and the two across it 1.52 each on average. These counts move charge from anions to cations, so they compare only between sites with like neighbours, and to about 0.03 electron. In our tests an imbalance of under 0.2 electron followed the gradient poorly. In a few test crystals an s electron was worth about −19 mm/s of shift, and a p electron +1.", "The remaining notes are on the crystal's structure and ground state.", "In r²SCAN+rVV10, a gap as narrow as this crystal's is often half the real one, or less."]}, "run_times": {"this_property": ["r²SCAN+rVV10 single point with electric field gradients (12 atoms, 128 k-points): 73 s on 4 vCPUs (Intel Xeon).", "r²SCAN+rVV10 single point (12 atoms, 128 k-points): 54 s on 4 vCPUs (Intel Xeon).", "Together these used 8.5 vCPU-minutes."]}}